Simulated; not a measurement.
{"formula": "Cu2O", "space_group": "Pn-3m", "property": "electric field gradients and quadrupole couplings", "method": {"name": "r²SCAN", "program": "dft", "known_error": "In our tests on 74 crystals, 83 quadrupole couplings of various elements lay typically 10% from the measured ones, and within 25% four times in five, though small ones can be far off."}, "notes": ["The gradients are for atoms at rest. Vzz is the tensor's principal value of largest size. A coupling is the size of eQVzz/h, for the isotope's tabulated quadrupole moment Q (Stone, IAEA, INDC(NDS)-0833, 2021).", "The remaining notes are on the crystal's structure and ground state.", "r²SCAN binds monovalent Cu in oxides too weakly against divalent Cu and the metal, by about 0.1 eV for each Cu atom in our test against measurement. So it makes Cu₂O unstable against CuO and Cu, though the real one is stable.", "r²SCAN puts Cu's and Ag's filled d levels too high, so such a compound's gap is typically 0.8 to 1.5 eV too narrow, and can close."], "values": {"sites": {"Cu": {"Vzz_1e21_V_per_m2": -8.05, "asymmetry": 0.0, "Vzz_axis": "along ⟨111⟩ (towards a neighbouring O)", "isotope": "63Cu", "quadrupole_coupling_size_MHz": 42.8, "highest_NQR_line_MHz": 21.4}, "O": {"Vzz_1e21_V_per_m2": 0.0}}}, "structure": {"origin_choice": 2, "cell": {"a": 4.246}, "sites": [["Cu", "4b", 0, 0, 0], ["O", "2a", 0.25, 0.25, 0.25]], "relaxed_in": "r²SCAN", "starting_structure": "a measured one from the Crystallography Open Database"}, "ground_state": {"method": "r²SCAN", "program": "dft", "energy_above_hull_meV_per_atom": 27, "magnetic_order": "none"}, "notes_on_the_results": {"notes": ["By Löwdin's projections, Cu's d orbitals hold 9.65 electrons, and dxy + dx²−y² − (dxz + dyz)/2 − dz² is +0.29, with z along the axis of Vzz. These counts move charge from anions to cations, so they compare only between sites with like neighbours, and to about 0.03 electron. A positive imbalance makes Vzz more positive, but uneven p orbitals, which aren't counted, often outweigh it."]}, "run_times": {"this_property": ["r²SCAN single point with electric field gradients (6 atoms, 500 k-points): 2 s on 4 vCPUs (AMD EPYC).", "r²SCAN single point (6 atoms, 500 k-points): 2 s on 4 vCPUs (AMD EPYC).", "Together these used 16 vCPU-seconds."]}}